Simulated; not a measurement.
{"formula": "Nd3SbO7", "space_group": "Cmcm", "property": "band gap under pressure", "method": {"name": "r²SCAN, from cells of slightly less and more volume with the shape and atoms relaxed, at 0 K", "program": "our DFT code", "known_error": "In our tests of r²SCAN on nine mostly stiff crystals without moments, the gap's dE/d ln V was on average 1.0 eV from the measured one and its dE/dP 7 meV per GPa, though a soft crystal's error per GPa can be many times that; none of those tests used our PAW files with 4f in the core."}, "notes": ["With 4f held in the core, the band edges are those of the other electrons, and the real crystal may have a 4f level between them.", "The slopes leave out spin–orbit coupling, which can change them.", "The remaining notes are on the crystal's structure and ground state.", "Nd is calculated as trivalent, with its 4f electrons held in the core, so their moment and levels are left out. Its PAW file is pslibrary's, regenerated with an added f projector that was set by agreement with VASP.", "The gap in r²SCAN is usually too narrow, but the 4f levels that are left out, above all Pr's and Tb's, can really lie inside a wide gap, and make the real one narrower still.", "The ground state's values with spin–orbit coupling are our DFT code's without it, plus the changes that VASP finds in r²SCAN, since our DFT code can't add it with our PAW files that hold 4f electrons in the core."], "values": {"gap_slope_with_pressure_meV_per_GPa": 31.4, "gap_slope_with_log_volume_eV": -4.94, "least_direct_gap_slope_with_log_volume_eV": -5.15, "hydrostatic_bulk_modulus_GPa": 157}, "structure": {"cell": {"a": 7.664, "b": 10.884, "c": 7.712}, "sites": [["Nd", "4a", 0, 0, 0], ["Nd", "8g", 0.2338, 0.2669, 0.25], ["Sb", "4b", 0, 0.5, 0], ["O", "4c", 0, 0.1344, 0.25], ["O", "4c", 0, 0.4391, 0.25], ["O", "4c", 0, 0.8703, 0.25], ["O", "16h", 0.19, 0.3782, 0.5282]], "relaxed_in": "r²SCAN", "starting_structure": "a calculated one from the Materials Project"}, "ground_state": {"method": "r²SCAN", "program": "our DFT code", "energy_above_hull_meV_per_atom": 0, "band_gap_eV": 3.48, "band_gap_with_spin_orbit_eV": 3.47, "magnetic_order_without_4f_moments": "none"}, "notes_on_the_results": {"notes": ["With 2% less and more volume (steps of 0.02 in ln V), and the shape and atoms relaxed, the pressure changes by +3.28 and −3.00 GPa, which is a bulk modulus of 157 GPa. Each 1% of volume changes a by 0.42%, b by 0.30% and c by 0.28%.", "The r²SCAN gap changes by +99 meV when squeezed and by −99 meV when stretched, so dE/d ln V is −4.94 eV and dE/dP is 31.4 meV per GPa.", "The least direct gap changes by +103 meV when squeezed and by −103 meV when stretched, so its dE/d ln V is −5.15 eV and its dE/dP is 32.8 meV per GPa."]}, "run_times": {"this_property": ["Our DFT code, r²SCAN relaxation in a fixed cell, 6 runs (22 atoms, 128 k-points): from 15 s to 22 s (both of those: 4 steps) on 16 vCPUs (AMD EPYC), summing to 1.9 min.", "Our DFT code, r²SCAN single point with band energies, 3 runs (22 atoms, 36 k-points, bands at 37 k-points): 11 s each on 16 vCPUs (AMD EPYC), summing to 33 s.", "Together these used 39 vCPU-minutes."]}}